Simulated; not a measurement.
{"material": "amorphous Ca₄₀Al₃₈Si₂₂ oxide", "nominal_atomic_percent": {"Al": 15.77, "Ca": 16.6, "O": 58.51, "Si": 9.13}, "how_its_cells_were_made": "The learned potential PET-MAD-S 1.6 cooled 6 melts of about 101 atoms (starting temperature 3800 to 4000 K) at 83 to 88 K/ps, with its pressure corrected to DFT's, to 45% of their starting temperature, and then to 300 K in a few ps. VASP, in r²SCAN+rVV10 without spin, then relaxed each glass's atoms and volume at 0 K. Springs kept the hot anions from pairing. So fast a quench leaves more disorder than a real glass has, and the composition may really crystallise or unmix.", "cells": 6, "density": {"method": "The volume that VASP's r²SCAN+rVV10 gave after the learned potential's quench.", "known_error": "It was 4% from the measured density (root mean square) in 45 oxide glasses and dense films.", "g_per_cm3": 2.87}, "thermal_conductivity": {"method": "Calculated by the harmonic theory of Allen and Feldman, in r²SCAN+rVV10 without spin, by our plane-wave PAW DFT code. That relaxed each cell's atoms again at its volume, to 0.003 eV/Å, and found its force constants by perturbation theory, at 500 eV and Γ. They were interpolated to 4×4×4 wavevectors, with the long-ranged forces of the Born charges. A mode's diffusivity sums its couplings to the others by the heat flux, and we gave that sum's delta function a Gaussian's standard deviation of 1.2 to 1.3 meV, which is four spacings of the lower half of the modes. The modes have Bose–Einstein statistics, and the structure is frozen at every temperature. Anharmonicity, the long free paths of sound waves, any electrons' heat and a film's interfaces are left out.", "known_error": "It usually reads low, and it failed its check on films. For about 55 bulk oxide glasses at room temperature, it gave a median 0.8 of the measured value, and 0.65 to 1.1 for eight in ten. About a quarter of those were measured as diffusivities, which we multiplied by our own heat capacities. For 19 oxide and nitride films the median was 0.8 too, but that range was 0.5 to 1.6, and it predicted the changes between one laboratory's films no better than assuming none. In–Zn and In–Ga–Zn oxides read 0.45 to 0.75, and no oxide of Hf or Zr could be checked. Other temperatures are nearly unchecked, and the cold values can be much lower still, as Si₃N₄'s was at 100 K.", "numerical_tests": "In tests on three to fourteen oxide cells each, other k-points, a higher cutoff or HSE06 moved the value at 300 K by under 2%. Twice the atoms moved Al₂O₃'s by 2%, and SiO₂'s by −1 ± 8%. VASP's force constants, with our own sum, agreed within 3% in two cells.", "cautions": ["Some of these results are doubtful; see the notes after them."], "at_300_k_w_per_m_k": 0.952, "its_standard_error_over_the_cells": 0.01, "by_cell_at_300_k_w_per_m_k": {"1": 0.937, "2": 0.941, "3": 0.984, "4": 0.893, "5": 0.969, "6": 0.989}, "thermal_diffusivity_at_300_k_mm2_per_s": 0.443, "by_temperature_w_per_m_k": {"100 K": 0.494, "150 K": 0.685, "200 K": 0.809, "250 K": 0.893, "300 K": 0.952, "400 K": 1.03, "500 K": 1.07, "600 K": 1.1}, "notes_on_the_results": {"cautions": ["In cell 6, some interpolated modes away from Γ are imaginary, and are left out."]}}, "minimum_thermal_conductivity": {"method": "Cahill and Pohl's formula, for comparison, with the speeds of sound from Voigt's averages of VASP's r²SCAN+rVV10 elastic constants. For those a learned potential proposed how the ions follow a strain.", "known_error": "For about 75 oxides and nitrides, the value at 300 K was a median 1.0 times the measured one, and 0.7 to 1.6 for eight in ten. Such cells' Young's moduli average about a fifth under the measured ones, so the speeds are probably a tenth low.", "longitudinal_and_transverse_speeds_km_per_s": [6.25, 3.34], "at_300_k_w_per_m_k": 1.1, "at_high_temperature_w_per_m_k": 1.3}, "thermodynamics": {"method": "Our harmonic sums over the same r²SCAN+rVV10 modes of our DFT code, at constant volume.", "known_error": "They weren't checked against measurements. They leave out anharmonicity, expansion, the glass transition and the configurational entropy.", "heat_capacity_j_per_g_k": {"100 K": 0.284, "150 K": 0.443, "200 K": 0.57, "250 K": 0.67, "300 K": 0.748, "400 K": 0.857, "500 K": 0.925, "600 K": 0.969}, "vibrational_entropy_at_300_k_j_per_k_and_mole_of_atoms": 16.7, "zero_point_energy_mev_per_atom": 83.2}, "vibrations": {"method": "Our sums over the same harmonic r²SCAN+rVV10 modes and Allen–Feldman diffusivities of our DFT code, with the cells pooled. A participation ratio is 1 where all atoms share a mode's energy equally.", "known_error": "They weren't checked against measurements. In four cells of various glasses, VASP's wavenumbers agreed within about 5 cm⁻¹ (root mean square). So small a cell describes the lowest band poorly, and overstates a localised mode's participation ratio.", "columns": ["per cent of the modes", "their mean diffusivity in mm²/s", "per cent of the conductivity at 300 K", "their mean participation ratio at Γ", "per cent of the infrared intensity at Γ, by the Born charges of every cell"], "by_wavenumber_per_cm": {"0 to 100": [5.7, 0.869, 16.1, 0.33, 1.1], "100 to 200": [16.2, 0.612, 31.2, 0.41, 4.3], "200 to 300": [16.7, 0.497, 24.4, 0.45, 7.7], "300 to 400": [13.9, 0.36, 13.2, 0.45, 9.6], "400 to 500": [11.5, 0.287, 7.5, 0.39, 11.4], "500 to 600": [7.5, 0.195, 2.8, 0.29, 6.1], "600 to 700": [6.9, 0.169, 1.8, 0.25, 9.0], "700 to 800": [5.6, 0.146, 1.0, 0.16, 11.5], "800 to 900": [6.3, 0.127, 0.8, 0.12, 16.9], "900 to 1000": [6.6, 0.161, 0.8, 0.12, 15.2], "1000 to 1100": [2.9, 0.161, 0.3, 0.07, 6.8], "1100 to 1200": [0.2, 0.075, 0.0, 0.02, 0.4]}}, "dielectric_response": {"method": "Perturbation theory in r²SCAN+rVV10 by our DFT code, on a shifted 2×2×2 mesh, with the ions' part from the harmonic modes at Γ. One soft mode can dominate that part in a cell, so these are medians over every cell.", "known_error": "These weren't themselves checked against measurements. In 356 oxide cells both constants were a median 2% above those of a method in VASP, whose static constant erred by about 25% against measured oxides. That one was 1.6 to 1.8 times too high for five of nine films with much La or Zr, and only 0.4 to 0.6 of the four highest measured constants, those of Nb₂O₅, SrTa₂O₆, LaLuO₃ and a bismuth borate.", "electronic_dielectric_constant": 2.74, "static_dielectric_constant": 9.66, "mean_born_charges_e": {"Al": 2.58, "Ca": 2.34, "O": -1.82, "Si": 2.99}}, "run_times": ["r²SCAN+rVV10 relaxation, perturbation theory with a field and Allen–Feldman sums in our DFT code, 6 runs (99 to 104 atoms): 409 to 478 s each on 16 vCPUs (AMD EPYC)."]}